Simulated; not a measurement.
{"formula": "LuCuS2", "space_group": "Pnma", "property": "relaxed structure and formation energy", "method": {"name": "r²SCAN", "program": "dft", "known_error": "On compounds other than oxides and halides in our tests, it missed measured formation enthalpies by 0.06 eV per atom and volumes by 1.6% on average. Its competing phases and elements may have used any of our builds. Put on one zero, their energies agreed within 0.13 meV per atom in nine of ten, but about one magnetic run in fifty ended in another state."}, "notes": ["A learned potential took the relaxation's first steps, and DFT finished it. No distortion of lower symmetry was looked for, except any that an order of spins or orbitals brings, so the crystal may be unstable against one.", "The hull is built from a list of measured and predicted phases of these elements, in the same method. Most of those were relaxed by a learned potential and then loosely by DFT, which in a few left the potential's cell as it was.", "In our tests the cohesive energies of 22 transition metals missed by 0.4 eV per atom on average, and a compound carries its elements' errors in proportion.", "A label such as S1 counts that element's sites, in the structure's order.", "The formation energy is relative to hcp Lu (ferromagnetic in r²SCAN, unlike the real metal; the moments lower that metal by about 25 meV per Lu atom), fcc Cu and orthorhombic S₈.", "r²SCAN puts Cu's and Ag's filled d levels too high, so such a compound's gap is typically 0.6 to 1.1 eV too narrow, and can close."], "values": {"formation_energy_eV_per_atom": -1.554, "energy_above_hull_meV_per_atom": 0, "cohesive_energy_eV_per_atom": 5.09, "band_gap_eV": 1.93, "gap_is_direct": false, "least_direct_gap_eV": 2.01, "density_g_per_cm3": 6.38, "volume_Å3_per_atom": 19.69, "magnetic_order": "none", "dimensions_of_bonding": 3, "is_polar": false, "nearest_neighbours_Å": {"Cu–S": 2.29, "Lu–S": 2.61}, "neighbours": {"Lu": "6 S at 2.61 to 2.74 Å and 3 Cu (2 at 3.27 and 1 at 3.35 Å) [LuS₆ octahedron, angles 85 to 96°]", "Cu": "4 S (1 at 2.29, 1 at 2.33 and 2 at 2.41 Å), 2 Cu at 2.71 Å and 3 Lu (2 at 3.27 and 1 at 3.35 Å) [CuS₄ tetrahedron, angles 107 to 115°]", "S1": "1 Cu at 2.29 Å and 3 Lu (2 at 2.61 and 1 at 2.65 Å)", "S2": "3 Cu (1 at 2.33 and 2 at 2.41 Å) and 3 Lu (1 at 2.73 and 2 at 2.74 Å)"}, "shortest_distances_of_other_pairs_Å": {"Lu–Lu": 3.88}, "lowest_mixture_of_other_formulas": [{"formula": "LuCu3S3", "space_group": "R-3", "share_of_atoms": 0.583, "formation_energy_eV_per_atom": -0.977, "structure_is_from": "the Materials Project"}, {"formula": "Lu2S3", "space_group": "Fddd", "share_of_atoms": 0.417, "formation_energy_eV_per_atom": -2.325, "structure_is_by_analogy": true}], "energy_above_that_mixture_meV_per_atom": -16}, "measured": ["Measured at an unlisted temperature: a = 13.151 Å, b = 3.910 Å and c = 6.242 Å (Zeitschrift für Naturforschung B 62, 15, 2007; COD 7221521). The relaxed volume is 1.9% smaller. In the measured cell, the relaxed fractional coordinates put every atom within 0.15 Å of its measured place.", "Measured: volume 20.06 Å³/atom (diffraction)."], "structure": {"cell": {"a": 13.126, "b": 3.876, "c": 6.192}, "sites": [["Lu", "4c", 0.1342, 0.25, -0.001], ["Cu", "4c", 0.4539, 0.25, 0.117], ["S", "4c", 0.2937, 0.25, 0.2626], ["S", "4c", 0.4599, 0.25, 0.7407]], "relaxed_in": "r²SCAN", "before_relaxation": {"source": "a measured one from the Crystallography Open Database", "space_group": "Pnma", "cell": {"a": 13.151, "b": 3.91, "c": 6.242}, "sites": [["Lu", "4c", 0.1349, 0.25, 0.0055], ["Cu", "4c", 0.4443, 0.25, 0.1056], ["S", "4c", 0.2904, 0.25, 0.2718], ["S", "4c", 0.4614, 0.25, 0.7369]]}}, "notes_on_the_results": {"notes": ["Through its 6 S, Lu shares edges with 4 Lu and 3 Cu, and corners with 4 Lu (Lu–S–Lu 129°) and 6 Cu. Through its 4 S, Cu shares edges with 3 Lu and 2 Cu, and corners with 6 Lu and 2 Cu (Cu–S–Cu 107°).", "Another structure of this formula, one from the Materials Project in space group P3m1, lies 3 meV per atom below the crystal, which counts as a tie, and its volume is about 2% smaller.", "The relaxed crystal is itself among the listed phases, one from the Materials Project, and the Materials Project or the COD lists a sample in its space group.", "No moments survive from a start with parallel spins.", "The band gap is indirect, from Γ to a point near k = (0, 0, 0.3). The least direct gap lies at Γ. Here k is in the reciprocal axes of the conventional cell."]}, "run_times": {"relaxation_and_ground_state": ["r²SCAN single point, 2 runs (16 atoms): 19 s (112 k-points) and 20 s (30 k-points, spin-polarised) on 4 vCPUs (AMD EPYC).", "r²SCAN relaxation (16 atoms, 30 k-points, 5 steps): 17 s on 4 vCPUs (AMD EPYC).", "r²SCAN single point with band energies (16 atoms, 30 k-points, bands at 57 k-points): 10 s on 16 vCPUs (AMD EPYC).", "r²SCAN single point with band energies, 2 runs (16 atoms, 30 k-points): 15 s (bands at 7 k-points) and 19 s (bands at 17 k-points) on 4 vCPUs (AMD EPYC).", "Together these used 8.7 vCPU-minutes."]}}